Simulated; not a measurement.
{"formula": "KCeMnWO6", "space_group": "R3m", "property": "relaxed structure and formation energy", "method": {"name": "r²SCAN+U (U = 1 eV on Ce, 1.7 eV on Mn and 3 eV on W)", "program": "dft", "known_error": "On oxides and halides of Ce and uranium in our tests, it missed measured formation enthalpies by 0.04 eV per atom on average."}, "notes": ["A learned potential took the relaxation's first steps, and DFT finished it. No distortion of lower symmetry was looked for, except any that an order of spins or orbitals brings, so the crystal may be unstable against one.", "The values with spin–orbit coupling rest on a further run, with no atom moved and the spins started along c. All the others leave it out.", "The hull is built from a list of measured and predicted phases of these elements, in the same method. Most of those were relaxed by a learned potential and then loosely by DFT, which in a few left the potential's cell as it was.", "The energies of the metals with a U, and of O₂, F₂ and Cl₂, each have a shift that is fitted to measured formation enthalpies.", "A label such as O1 counts that element's sites, in the structure's order.", "The formation energy is relative to bcc K, Ce's fitted energy, Mn's fitted energy, W's fitted energy and O₂'s fitted energy.", "Its gap is called direct or indirect in the zone of the magnetic cell, which is twice as large as the crystal's primitive cell and folds its bands.", "The formation energy isn't corrected for spin–orbit coupling.", "In our tests on oxides, the gap in r²SCAN with a U missed measured ones by 0.5 eV on average, and was about as often too wide as too narrow.", "r²SCAN+U can choose the wrong magnetic order, or give one to a crystal that really has none."], "caution": "Some of these results are doubtful; see the notes after them.", "structure": {"cell": {"a": 5.742, "c": 13.903}, "sites": [["K", "3a", 0, 0, 0], ["Ce", "3a", 0, 0, 0.4758], ["Mn", "3a", 0, 0, 0.7492], ["W", "3a", 0, 0, 0.2499], ["O", "9b", 0.1503, 0.8497, 0.3442], ["O", "9b", 0.1742, 0.8258, 0.8464]], "relaxed_in": "r²SCAN+U (U = 1 eV on Ce, 1.7 eV on Mn and 3 eV on W)", "before_relaxation": {"source": "a calculated one from the Alexandria database", "space_group": "F-43m", "cell": {"a": 8.12}, "sites": [["K", "4a", 0, 0, 0], ["Ce", "4b", 0.5, 0.5, 0.5], ["Mn", "4c", 0.25, 0.25, 0.25], ["W", "4d", 0.75, 0.75, 0.75], ["O", "24g", 0.511, 0.25, 0.25]]}}, "values": {"formation_energy_eV_per_atom": -2.6, "energy_above_hull_meV_per_atom": 71, "band_gap_eV": 1.86, "gap_is_direct": true, "least_direct_gap_eV": 1.86, "density_g_per_cm3": 6.45, "volume_Å3_per_atom": 13.23, "magnetic_order": "antiferromagnetic", "kind_of_order_is_decided_in_this_method": true, "net_moment_μB_per_formula_unit": 0.0, "band_gap_with_spin_orbit_eV": 1.83, "dimensions_of_bonding": 3, "is_polar": true, "nearest_neighbours_Å": {"W–O": 1.86, "Mn–O": 2.08, "Ce–O": 2.36, "K–O": 2.75}, "neighbours": {"K": "12 O (3 at 2.75, 6 at 2.88 and 3 at 2.96 Å) [KO₁₂ cuboctahedron]", "Ce": "12 O (3 at 2.36, 6 at 2.92 and 3 at 3.34 Å) and 1 W at 3.14 Å [CeO₁₂ cuboctahedron]", "Mn": "6 O (3 at 2.08 and 3 at 2.20 Å) [MnO₆ octahedron, angles 86 to 99°]", "W": "6 O (3 at 1.86 and 3 at 1.99 Å) [WO₆ octahedron, angles 81 to 95°]", "O1": "1 W at 1.99 Å, 1 Mn at 2.08 Å (W–O–Mn 167°), 2 Ce at 2.36 and 3.34 Å and 2 K at 2.88 Å", "O2": "1 W at 1.86 Å, 1 Mn at 2.20 Å (W–O–Mn 174°), 2 K at 2.75 and 2.96 Å and 2 Ce at 2.92 Å"}, "shortest_distances_of_other_pairs_Å": {"Ce–Mn": 3.42, "K–W": 3.47, "K–Mn": 3.49, "K–Ce": 3.86}, "lowest_mixture_of_other_formulas": [{"formula": "Ce2WO6", "space_group": "P2_12_12_1", "share_of_atoms": 0.45, "formation_energy_eV_per_atom": -3.26, "structure_is_by_analogy": true}, {"formula": "K2WO4", "space_group": "C2/m", "share_of_atoms": 0.35, "formation_energy_eV_per_atom": -2.314, "structure_is_from": "the Materials Project"}, {"formula": "MnO", "space_group": "Fm-3m", "share_of_atoms": 0.2, "formation_energy_eV_per_atom": -1.97, "structure_is_from": "the Materials Project"}], "energy_above_that_mixture_meV_per_atom": 71}, "notes_on_the_results": {"notes": ["The crystal's relaxation began in space group F-43m with 10 atoms in the primitive cell, and didn't keep that symmetry.", "Through its 12 O, Ce shares faces with 4 Mn and 4 W, and corners with 12 Ce. Through its 6 O, Mn shares faces with 4 Ce, and corners with 6 W. Through its 6 O, W shares faces with 4 Ce, and corners with 6 Mn. That count leaves out K.", "Another structure of this formula, one from the Materials Project in space group Cm, lies 41 meV per atom below the crystal. That structure has a formation energy of −2.642 eV per atom and 12.9 Å³ per atom, and is listed with 10 atoms in its primitive cell. On its own mesh of k-points, that structure's gap is 1.5 eV in r²SCAN+U (a full calculation may find another magnetic order, and a gap that differs by about 1 eV).", "In rougher runs, whose k-points may differ, another magnetic order lies only 1.1 meV per Ce or Mn atom above the one that is given, and has a gap in r²SCAN+U that is about 0.3 eV narrower.", "Occupations of the f and d shells' natural orbitals, out of 1 for each spin, with U = 1 eV on Ce and 1.7 eV on Mn and 3 eV on W: Ce, majority 1.00, 0.04, 0.03, 0.02, 0.01 × 3 and minority 0.03, 0.02, 0.01 × 4, 0.00; Mn, majority 0.99 × 3, 0.98 × 2 and minority 0.10 × 2, 0.04 × 2, 0.03; W, 0.40 × 2, 0.35, 0.33 × 2 in both spins.", "The electrons with a U may settle in several states, and this is the lowest that a search found in this cell. The orbitals with a U have less symmetry than the starting structure, and the atoms were free to follow. An order of f orbitals can distort a crystal far more here than it really does. The moment on Ce is the spin alone, without the orbital moment, which opposes the spin and is usually larger."]}, "run_times": {"relaxation_and_ground_state": ["The learned potential PET-OMat, first guess at the structure, which DFT may not use (10 atoms): 10 s on 4 vCPUs (AMD EPYC).", "r²SCAN+U single point, 16 runs (spin-polarised): from 25 s (10 atoms, 4×4×4 k-mesh, light settings) to 2.4 min (10 atoms, 400 k-points) on 4 vCPUs (Intel Xeon), summing to 17 min.", "r²SCAN+U single point (20 atoms, 200 k-points, spin-polarised): 2.6 min on 16 vCPUs (Intel Xeon).", "r²SCAN+U search for the lowest filling of the orbitals, 3 runs (spin-polarised, light settings): from 48 s (20 atoms, 15 k-points) to 4.7 min (10 atoms, 3×3×3 k-mesh) on 4 vCPUs (Intel Xeon), summing to 7.8 min.", "r²SCAN+U relaxation, 2 runs (10 atoms, spin-polarised): 4.7 min (4×4×4 k-mesh, 12 steps) and 8.1 min (5×5×5 k-mesh, 16 steps) on 4 vCPUs (Intel Xeon).", "r²SCAN+U single point with band energies, 2 runs (20 atoms, 200 k-points, spin-polarised): 3.2 min (bands at 49 k-points) and 3.9 min (bands at 90 k-points) on 16 vCPUs (Intel Xeon).", "r²SCAN+U single point with band energies (20 atoms, 24 k-points, bands at 9 k-points, spin-polarised): 2.6 min on 4 vCPUs (Intel Xeon).", "r²SCAN+U+SOC single point with band energies (20 atoms, 24 k-points, bands at 9 k-points): 45 s on 16 vCPUs (AMD EPYC).", "Together these used 5.5 vCPU-hours."]}}